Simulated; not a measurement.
{"fragment": "cyclo[CCCHCHCH]", "formula": "C5H3", "face": "CoSi(100)", "about": "Part of a network of reactions for the thermal atomic layer deposition of CoSi on itself. The slab was cut from the crystal at rev-vdW-DF2's lattice (a = 4.419 Å), and is 7.5 Å thick, with its lowest 50% of atoms held and Co and Si outermost. In rev-vdW-DF2 it had the lowest surface energy, by only 1 to 3%, of 29 endings of 6 low-index faces that aren't polar, each in its smallest cell, at chemical potentials midway between those of the film's equilibria with its two neighbouring solids. In rev-vdW-DF2's tests of this slab with Cl, CO and an adatom, a finer k-mesh than the energies' moved an energy of adsorption by up to 0.008 eV (0.5%), a wider cell (where the site was the same) by 0.005 eV (0.3%), and more held layers by 0.01 eV (0.7%), where the percentages are of those energies' mean size. The clean slab has no moment in rev-vdW-DF2, but r²SCAN+rVV10 has a magnetic state that is 20 meV an atom lower, which isn't used.", "method": "Plane-wave PAW DFT. rev-vdW-DF2 made the structures and vibrations, from starts that learned potentials proposed, and r²SCAN+rVV10, optB88-vdW and RPBE are single points on those structures. optB88-vdW is close kin to rev-vdW-DF2, so their agreement shows little, and RPBE has no dispersion, so it binds large fragments too weakly. A star marks what is adsorbed. Each fragment is alone in its cell on a clean face, where a film that grows is crowded and rough. Energies are electronic, with no zero-point energy unless they say so. The slab is Co48Si48, with its lowest 48 atoms held, in a cell of 1.17 nm² by 25 Å, with a dipole correction. Its k-mesh is 2×2 shifted for structures and 3×3 for energies, which are extrapolated from a Gaussian smearing of 0.2 eV. Each energy had a search for lower electronic states. rev-vdW-DF2's also tested for a magnet, and the other methods have spin only where it found one. Free molecules and solids were relaxed in rev-vdW-DF2 too, in cells and meshes of their own, and each method has one cutoff for them and the slab. Atoms count as bonded within 1.22 times the sum of their covalent radii plus 0.1 Å, and hollows of different stacking aren't told apart. Wavenumbers are with the slab held still, so by the reduced mass the stretch of a bond to one of its atoms is too low, by up to about half where that atom is much the lighter.", "search": "The learned potential PET-MAD relaxed 112 starts, which were made by docking it at random sites. It then tried 96 changes to the lowest. Another learned potential relaxed 144 more starts. DFT relaxed 5 of the proposed structures.", "known_errors": ["Against 9 binding energies of H, O and small molecules on Ru, Rh and Ir, derived from measurements, the mean absolute error was 0.33 eV (29% of the mean size) in rev-vdW-DF2, 0.49 (43%) in r²SCAN+rVV10, 0.33 (29%) in optB88-vdW and 0.29 (25%) in RPBE. In rev-vdW-DF2, all of them were too strong. RPBE's error is mostly that of NH₃ and two alkanes, which it binds too weakly or not at all. In rev-vdW-DF2, 7 differences between them of over 0.2 eV (0.61 on average) were 25% off, and 100% had the right sign. So rev-vdW-DF2 missed our pass mark (0.2 eV and 25%, with differences under 50% off and 85% right in sign). Trends between faces are barely tested. No measured case had a halogen, a precursor or a large ligand, or was on Mo or a compound.", "A random 75 early fragments were searched again, about three times as hard and from another seed. In rev-vdW-DF2 that found a state over 0.1 eV lower (3% of a mean formation energy) in 6 of them, by at most 0.8 eV. The larger ones among them had had about 50 to 65 starts on PET-MAD, where later ones have 112."], "first_starts_that_became_something_else_on_PET-MAD": {"cyclo[CCCHCCH]* + H*": 1, "[C]1[C]2[CH][CH][CH]12*": 1}, "formation_energy_eV": {"reaction": "5 CH4(g) → cyclo[CCCHCHCH]* + 8.5 H2(g)", "rev-vdW-DF2": 6.13, "r²SCAN+rVV10": 6.79, "optB88-vdW": 6.26, "RPBE": 7.82, "range": "1.69 eV, 25% of their mean size (0.66 eV without RPBE)", "signs": "agree"}, "in_rev-vdW-DF2": {"bonded": "C to 1 Co and 1 Si; C to 2 Co and 1 Si; C to 1 Si; C to 1 Co (×2)", "bonds_to_the_slab_Å": {"C1–Si(s)": [1.95], "C1–Co(s)": [2.08], "C2–Co(s)": [1.96, 2.28], "C2–Si(s)": [2.22], "C3–Si(s)": [1.91], "C5–Co(s)": [2.25], "C7–Co(s)": [2.24]}, "own_bonds_Å": {"C1–C2": 1.47, "C2–C3": 1.52, "C3–H4": 1.09, "C3–C5": 1.48, "C5–H6": 1.09, "C1–C7": 1.48, "C5–C7": 1.4, "C7–H8": 1.09}, "bader_charge_e": -1.69, "bader_charges_e": {"C1": -0.73, "C2": -0.34, "C3": -0.56, "H4": 0.06, "C5": -0.11, "H6": 0.06, "C7": -0.12, "H8": 0.06}, "work_function_eV": {"clean": 4.79, "with_it": 4.54}, "d_band_centre_of_the_bonded_atoms_when_clean_eV": -1.15, "largest_move_of_a_slab_atom_Å": 0.22, "poses_and_their_eV_above_it_on_the_structures_mesh": [["C to 1 Co and 1 Si; C to 2 Co and 1 Si; C to 1 Si; C to 1 Co (×2)", 0.0], ["C to 1 Co and 1 Si; C to 2 Co and 1 Si; C to 1 Si; C to 1 Co (×2)", 0.12], ["C to 2 Co and 1 Si; C to 1 Co and 2 Si; C to 1 Co", 0.16], ["C to 1 Co and 1 Si (×2); C to 1 Co (×3)", 0.16], ["C to 1 Co and 1 Si (×2); C to 1 Co", 0.31]], "structure_Å": "C1 0.00 0.00 1.12; C2 -0.12 -1.46 1.19; C3 -1.48 -1.73 1.82; H4 -1.61 -2.59 2.48; C5 -2.13 -0.42 2.09; H6 -2.98 -0.28 2.74; C7 -1.24 0.59 1.68; H8 -1.33 1.63 1.99; Co(s) -0.29 -0.51 -0.88; Si(s) 1.32 1.07 0.18; Si(s) -1.87 -2.11 -0.02; Co(s) 0.48 -2.87 -0.02; Co(s) -2.70 0.26 0.02"}, "run_times": ["a search for a fragment's poses with the learned potential PET-MAD (104 atoms): 794 s on 16 vCPUs (AMD EPYC).", "relaxations with a learned potential, and not DFT (104 atoms): 27 s on one shared H100.", "rev-vdW-DF2 relaxation of a slab, 6 runs (96 to 104 atoms): 26 to 150 s each on 16 vCPUs (AMD EPYC).", "rev-vdW-DF2 single point on a slab, with a search for lower electronic states, 3 runs (96 to 104 atoms): 18 to 646 s each on 16 vCPUs (AMD EPYC).", "r²SCAN+rVV10 single point on a slab, with a search for lower electronic states, 2 runs (96 to 104 atoms): 173 to 214 s each on 16 vCPUs (AMD EPYC).", "optB88-vdW single point on a slab, with a search for lower electronic states, 2 runs (96 to 104 atoms): 42 to 80 s each on 16 vCPUs (AMD EPYC).", "RPBE single point on a slab, with a search for lower electronic states, 2 runs (96 to 104 atoms): 36 to 78 s each on 16 vCPUs (AMD EPYC).", "rev-vdW-DF2 force constants of an adsorbate by finite differences in the DFT code, 2 runs (104 atoms): 521 to 784 s each on 16 vCPUs (AMD EPYC, Intel Xeon)."]}